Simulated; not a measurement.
{"formula": "VMnP", "space_group": "Pnma", "property": "relaxed structure and formation energy", "method": {"name": "r²SCAN", "program": "dft", "known_error": "On magnetic metals in our tests, it missed measured formation enthalpies by 0.08 eV per atom and volumes by 2% on average. Its competing phases and elements may have used any of our builds. Put on one zero, their energies agreed within 0.13 meV per atom in nine of ten, but about one magnetic run in fifty ended in another state."}, "notes": ["A learned potential took the relaxation's first steps, and DFT finished it. No distortion of lower symmetry was looked for, except any that an order of spins or orbitals brings, so the crystal may be unstable against one.", "The hull is built from a list of measured and predicted phases of these elements, in the same method. Most of those were relaxed by a learned potential and then loosely by DFT, which in a few left the potential's cell as it was.", "In our tests the cohesive energies of 22 transition metals missed by 0.4 eV per atom on average, and a compound carries its elements' errors in proportion.", "The states at the Fermi level are averaged over about 0.1 eV.", "The formation energy is relative to bcc V, antiferromagnetic δ-Mn (lower in r²SCAN than its usual form) and black P (measured enthalpies usually start from red P or else from white P, which lies higher).", "Our list of phases has no other structure of this formula, so none was compared.", "r²SCAN can give a metal moments that are too large, or that the real one lacks, and can choose the wrong order."], "structure": {"cell": {"a": 5.968, "b": 3.367, "c": 7.138}, "sites": [["V", "4c", 0.0355, 0.25, 0.1641], ["Mn", "4c", 0.1417, 0.25, 0.5618], ["P", "4c", 0.2584, 0.25, 0.8649]], "relaxed_in": "r²SCAN", "before_relaxation": {"source": "a calculated one from the Open Quantum Materials Database", "space_group": "Pnma", "cell": {"a": 5.906, "b": 3.456, "c": 6.906}, "sites": [["V", "4c", 0.0313, 0.25, 0.1722], ["Mn", "4c", 0.1416, 0.25, 0.5566], ["P", "4c", 0.2614, 0.25, 0.8668]]}}, "values": {"formation_energy_eV_per_atom": -0.753, "energy_above_hull_meV_per_atom": 0, "cohesive_energy_eV_per_atom": 4.51, "band_gap_eV": 0.0, "states_at_fermi_level_per_eV_per_atom": 0.6, "unenhanced_sommerfeld_coefficient_mJ_per_K2_per_mol_of_atoms": 1.42, "density_g_per_cm3": 6.34, "volume_Å3_per_atom": 11.95, "magnetic_order": "antiferromagnetic", "kind_of_order_is_decided_in_this_method": true, "net_moment_μB_per_formula_unit": 0.0, "dimensions_of_bonding": 3, "is_polar": false, "nearest_neighbours_Å": {"Mn–P": 2.27, "V–P": 2.44}, "neighbours": {"V": "5 P (2 at 2.44, 1 at 2.52 and 2 at 2.53 Å), 6 Mn at 2.66 to 2.91 Å and 4 V (2 at 2.92 and 2 at 3.23 Å)", "Mn": "4 P (3 at 2.27 and 1 at 2.35 Å), 2 Mn at 2.54 Å and 6 V at 2.66 to 2.91 Å [MnP₄ tetrahedron, angles 95 to 121°]", "P": "4 Mn (3 at 2.27 and 1 at 2.35 Å) and 5 V (2 at 2.44, 1 at 2.52 and 2 at 2.53 Å)"}, "lowest_mixture_of_other_formulas": [{"formula": "V12P7", "space_group": "P-6", "share_of_atoms": 0.5, "formation_energy_eV_per_atom": -0.916, "structure_is_from": "the Materials Project"}, {"formula": "Mn2P", "space_group": "Pnma", "share_of_atoms": 0.447, "formation_energy_eV_per_atom": -0.553, "structure_is_by_analogy": true}, {"formula": "VMn2", "space_group": "I4/mmm", "share_of_atoms": 0.053, "formation_energy_eV_per_atom": -0.161, "structure_is_by_analogy": true}], "energy_above_that_mixture_meV_per_atom": -39}, "notes_on_the_results": {"notes": ["Through its 5 P, V shares edges with 6 V and 6 Mn, and corners with 8 V (V–P–V 138 to 140°) and 8 Mn. Through its 4 P, Mn shares edges with 6 V and 2 Mn, and corners with 8 V and 8 Mn (Mn–P–Mn 96 to 132°).", "The Mn₂P in the mixture lies 18 meV per atom below a measured form, which is in space group P-62m (COD 1539073).", "The relaxed crystal is itself among the listed phases, one built by analogy with a form of VFeP."]}, "run_times": {"relaxation_and_ground_state": ["The learned potential PET-OMat, first guess at the structure, which DFT may not use (12 atoms): 10 s on 4 vCPUs (AMD EPYC).", "r²SCAN single point, 2 runs (12 atoms): 13 s (320 k-points, light settings) and 15 s (72 k-points, spin-polarised) on 4 vCPUs (AMD EPYC).", "r²SCAN single point, 22 runs (spin-polarised): from 11 s (12 atoms, 320 k-points, light settings) to 49 s (24 atoms, 192 k-points, light settings) on 16 vCPUs (AMD EPYC), summing to 6.8 min.", "r²SCAN relaxation, 3 runs (12 atoms, 270 k-points, spin-polarised): from 20 s (5 steps) to 24 s (8 steps) on 16 vCPUs (AMD EPYC), summing to 65 s.", "r²SCAN single point, 2 runs (12 atoms, spin-polarised, light settings): 52 s (320 k-points) and 3.0 min (270 k-points) on 16 vCPUs (AMD EPYC).", "r²SCAN single point with band energies (12 atoms, 600 k-points, bands at 435 k-points, spin-polarised): 33 s on 16 vCPUs (AMD EPYC).", "Together these used 3.3 vCPU-hours."]}}